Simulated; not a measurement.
{"material": "A free film of tetragonal (P4₂/nmc) Hf0.5Zr0.5O2 with (001) faces, 4 layers of cations thick, with its lattice free, bare", "series": ["A free film of tetragonal (P4₂/nmc) Hf0.5Zr0.5O2 with (001) faces, 4 layers of cations thick, bare. What changes is the strain.", "A free film of tetragonal (P4₂/nmc) Hf0.5Zr0.5O2 with (001) faces, with its lattice free, bare. What changes is the thickness.", "A free film of a compound in the phase tetragonal (P4₂/nmc) with (001) faces, 4 layers of cations thick, with its lattice free, bare. What changes is the compound.", "A free film of Hf0.5Zr0.5O2 with faces that come from the fluorite cube's {100}, 4 layers of cations thick, with its lattice free, bare. What changes is the phase and its face."], "method": "Plane-wave PAW DFT in VASP 6.6.1, with static nuclei and a 600 eV cutoff, on a neutral periodic film of Zr4Hf4O16 with 14 Å of vacuum and a dipole correction. It was cut from the crystal's r²SCAN+rVV10 structure (indexed on a cell of 3.580, 3.580 and 5.181 Å at 90.0°, 90.0° and 90.0°), with a face of 5.063 × 5.063 Å at 90.0°. Hf and Zr fill alternate planes, which cross the film. Energies are on a 2×2 k-mesh that is shifted off Γ. Levels are on a 2×2 one with Γ, which can miss a band's edge, and so are HSE06's energies, as differences from r²SCAN+rVV10's. One-shot HSE06 is HSE06's energy and levels on r²SCAN+rVV10's orbitals, without self-consistency. There is no vibrational energy, substrate or electrode. It began as the film that was found at that lattice with the help of the learned potential PET-MAD, whose search is in its own record, and r²SCAN+rVV10 then relaxed its atoms and its face's cell, with steps from PET-MAD. Areas are those before that, and its bonds are compared with the crystal's with that strain undone. That ended out of its phase, so it also freed 1 other form from that lattice. This one ended lowest, and came from another start than the first. The energy gained by freeing the lattice counts from the lower of that start and the first. Every atom was free, with no symmetry. The other functionals' values are single points on that structure and on its crystal's. By our own marks, a film keeps its phase if at most a twentieth of its middle layers' bonds break, as few are new, and as vectors they lie within 0.3 Å of the crystal's on average, and keep 40% of the differences between their lengths. A bond that moves by over 1.2 Å counts as broken.", "known_errors": ["r²SCAN+rVV10's bare surface energies, as means over Wulff shapes, against 17 measured on oxides, nearly all by calorimetry on powders: 28% off on average (our mark is 25%), and 7 are too large in size; the changes between them are 79% off (mark 50%), and 37 of 49 go the right way. This missed our marks. The measurements disagree too: monoclinic ZrO2 has 3.45 J/m² by its heat of solution (Radha et al., 2009), and 1.93 by that of adsorbing water (Drazin and Castro, 2015).", "r²SCAN+rVV10's shifts of the outer atoms, against 18 from diffraction on TiO2, Al2O3, MgO and ZnO: 64% off on average (our mark is 40%), and 12 are too large in size; 16 of 18 have the right sign. This missed our marks.", "The crystals' ionisation energies in HSE06, one-shot or self-consistent, against 9 from photoemission on oxides and GaN: 7% off on average (our mark is 10%), and 3 are too large in size; the changes between them are 71% off (mark 50%), and 24 of 27 go the right way. This missed our marks.", "A search with twice the effort, from another seed, found a lower form, by over 0.02 J/m², in 0 of 40 bare films that keep their phase. The largest gain was 0.00 J/m², or 0% of their mean surface energy.", "The records give the forms so found, but a film with no such start may have missed as much.", "In PBEsol, Quantum ESPRESSO's energies for each area differ from VASP's by 1.1% on average, in 82 of our bare films.", "On average over the 306 of our bare Hf0.5Zr0.5O2 films that had both, one-shot HSE06 differs from self-consistent HSE06 by 0.2% in the energy for each area, +0.05 eV (+0.6%) in the ionisation energy and +0.13 eV (+2.4%) in the gap."], "doubts": ["Some of these results are doubtful; see the notes after them."], "thickness_at_the_crystal's_density_nm": 1.04, "energies": {"about": "The film's energy over that of its crystal, for the area of its two faces, so it's their mean.", "excess_energy_J_per_m2": {"r²SCAN+rVV10": 1.121, "r²SCAN": 0.837, "PBEsol": 0.785, "LDA": 1.086, "one-shot HSE06": 0.66, "HSE06": 0.662, "spread_as_percent_of_the_main_value": 41}, "the_compound's_usual_phase": "monoclinic (P2₁/c)", "the_film's_energy_over_that_phase's_crystal_meV_per_cation": {"r²SCAN+rVV10": 543.0, "r²SCAN": 448.5, "PBEsol": 420.8, "LDA": 519.1, "one-shot HSE06": 389.5, "HSE06": 389.3}, "its_own_crystal's_part_of_that_meV_per_cation": {"r²SCAN+rVV10": 94.5, "r²SCAN": 113.7, "PBEsol": 106.7, "LDA": 84.5, "one-shot HSE06": 125.5, "HSE06": 124.3}}, "r²SCAN+rVV10_stress": {"principal_strains_percent": [8.49, -6.61], "energy_gained_by_freeing_the_lattice_meV_per_cation": 201.9}, "levels_eV": {"the_top's_vacuum_over_the_bottom's": {"r²SCAN+rVV10": 0.0, "r²SCAN": 0.0, "PBEsol": 0.0, "LDA": 0.0, "HSE06": 0.0}, "about_the_edges": "Against the vacuum beside each face. The film's own edges are its last filled and first empty levels, wherever in the film they lie.", "the_film's_own_edges": {"r²SCAN+rVV10": {"top": {"ionisation_energy": 8.43, "electron_affinity": 3.51}, "bottom": {"ionisation_energy": 8.43, "electron_affinity": 3.51}, "gap": 4.92}, "one-shot HSE06": {"top": {"ionisation_energy": 9.21, "electron_affinity": 3.02}, "bottom": {"ionisation_energy": 9.21, "electron_affinity": 3.02}, "gap": 6.19}, "HSE06": {"top": {"ionisation_energy": 9.2, "electron_affinity": 3.12}, "bottom": {"ionisation_energy": 9.2, "electron_affinity": 3.12}, "gap": 6.08}}}, "r²SCAN+rVV10_structure": {"about": "Coordinations are Hoppe's effective ones, with their weighted bond lengths. An anion's charge is Bader's, with its hydrogens'. A face's anions are those down to 1.2 Å under its outer layer of cations.", "space_group_within_0.05_A": "P-1", "its_cut_leaves_two_like_faces": true, "the_crystal": {"coordination": 6.7, "bond_A": 2.15, "bader_charge_e": 2.68, "anions": ["8 O on 4 cations at 2.22 Å, -1.34 e"]}, "layers_of_cations_from_the_top": {"coordination": [5.1, 6.2, 6.2, 5.1], "bond_A": [2.066, 2.109, 2.109, 2.066], "bader_charge_e": [2.61, 2.64, 2.64, 2.61]}, "spacings_between_them_A": [2.423, 2.876, 2.423], "their_changes_from_the_crystal's_percent": [-6.4, 11.0, -6.4], "each_face's_anions_and_any_foreign_ones_inside": {"top": ["2 O on 2 cations at 1.97 Å, -1.24 e", "2 O on 4 cations at 2.22 Å, -1.37 e"], "bottom": ["2 O on 2 cations at 1.97 Å, -1.24 e", "2 O on 4 cations at 2.22 Å, -1.37 e"]}, "cell_A": [[5.111, -0.382, 0.0], [-0.382, 5.11, 0.0], [0.0, 0.0, 23.8]], "fractional_positions": {"O": "0.3320 0.1657 0.7063; 0.8336 0.6741 0.7063; 0.3298 0.6676 0.6292; 0.8352 0.1725 0.6290; 0.3271 0.1704 0.5943; 0.8330 0.6744 0.5942; 0.2696 0.7290 0.5182; 0.7711 0.2345 0.5174; 0.2300 0.2683 0.4826; 0.7315 0.7738 0.4819; 0.1683 0.8286 0.4058; 0.6741 0.3326 0.4057; 0.1661 0.3305 0.3710; 0.6715 0.8355 0.3708; 0.1678 0.8289 0.2937; 0.6694 0.3374 0.2937", "Zr": "0.5824 0.4202 0.6635; 0.5849 0.9186 0.5600; 0.4161 0.5841 0.4400; 0.4189 0.0829 0.3365", "Hf": "0.0828 0.9198 0.6610; 0.0839 0.4165 0.5608; 0.9172 0.0863 0.4392; 0.9185 0.5832 0.3390"}}, "notes_on_the_results": {"doubts": ["This film has left the phase that it was cut from, so its values are those of the lowest form that was found, and its energy for each area isn't that phase's surface energy. "]}, "run_times": ["a crystal's r²SCAN+rVV10 relaxation in VASP, with steps from PET-MAD, 6 runs (12 to 24 atoms): 246 to 776 s each on 16 vCPUs (AMD EPYC, Intel Xeon).", "a search of the faces with the learned potential PET-MAD, 2 runs (24 atoms): 130 to 225 s each on 16 vCPUs (Intel Xeon).", "a film's r²SCAN+rVV10 relaxation in VASP, with steps from PET-MAD, 4 runs (24 atoms): 211 to 1,402 s each on 16 vCPUs (AMD EPYC, Intel Xeon).", "relaxations with the learned potential PET-MAD, 2 runs (24 atoms): 45 to 54 s each on 8 vCPUs (AMD EPYC, Intel Xeon).", "a film's single points in VASP, in r²SCAN+rVV10, r²SCAN, PBEsol and the LDA, with Bader's charges by critic2 (24 atoms): 268 s on 16 vCPUs (Intel Xeon).", "a film's one-shot HSE06 single point in VASP, after one in r²SCAN+rVV10 (24 atoms): 147 s on 16 vCPUs (AMD EPYC).", "a film's HSE06 single point in VASP, after one in r²SCAN+rVV10 (24 atoms): 1,380 s on 16 vCPUs (AMD EPYC).", "a crystal's single points in VASP, in r²SCAN+rVV10, r²SCAN, PBEsol and the LDA, with Bader's charges by critic2 (12 atoms): 248 s on 8 vCPUs (AMD EPYC).", "a crystal's one-shot HSE06 single point in VASP, after one in r²SCAN+rVV10, 3 runs (12 atoms): 81 to 210 s each on 8 vCPUs (AMD EPYC, Intel Xeon).", "a crystal's HSE06 single point in VASP, after one in r²SCAN+rVV10 (12 atoms): 675 s on 16 vCPUs (Intel Xeon).", "a crystal's single points in VASP, in r²SCAN+rVV10, r²SCAN, PBEsol and the LDA, with Bader's charges by critic2, 2 runs (12 atoms): 173 to 322 s each on 16 vCPUs (AMD EPYC).", "a crystal's HSE06 single point in VASP, after one in r²SCAN+rVV10, 2 runs (12 atoms): 929 to 1,225 s each on 32 vCPUs (AMD EPYC)."]}